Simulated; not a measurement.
{"formula": "In4SbAs3", "space_group": "P-43m", "property": "vacancy", "of": {"defect": "Sb vacancy", "charge": 0}, "method": {"name": "r²SCAN+rVV10 supercell, relaxed in a fixed cell", "program": "dft", "known_error": "In 25 pure metals the vacancy's energy was 0.3 eV from the measured one on average and up to 1.1 eV off; no alloy or metallic compound was checked, and of magnetic compounds only two oxides, whose O vacancies were 0.3 and 0.9 eV too high."}, "notes": ["It is in a supercell of 48 atoms that repeats every 10.7 Å.", "Its cell was run without spin, so no moment was looked for.", "In the compound the chemical potential of Sb is at most its element's, and wherever it is lower, the vacancy costs less by as much.", "The values leave out spin–orbit coupling."], "caution": "The crystal's structure or ground state is in some doubt; see the notes after the results.", "structure": {"cell": {"a": 6.195}, "sites": [["In", "4e", 0.2582, 0.2582, 0.2582], ["Sb", "1a", 0, 0, 0], ["As", "3c", 0, 0.5, 0.5]], "relaxed_in": "r²SCAN+rVV10", "starting_structure": "an ordered model of a disordered alloy, made by putting other elements into a structure from the Materials Project or the Crystallography Open Database and relaxing it with the learned potential PET-OMat"}, "values": {"formation_energy_with_its_atom_put_in_its_element_eV": 2.52, "the_same_with_no_atom_moved_eV": 3.26, "element_as": "rhombohedral Sb (space group R-3m)", "change_of_net_moment_muB": null}, "ground_state": {"method": "r²SCAN+rVV10", "program": "dft", "energy_above_hull_meV_per_atom": 18, "magnetic_order": "none"}, "notes_on_the_results": {"notes": ["Relaxing moves the nearest atoms: 4 In by 0.48 Å inwards on average. The distances that shorten by 0.4 Å or more, to under 3.6 Å, are 2 In–In from 4.52 to 3.38 Å.", "A learned potential (PET-OMat) gave DFT its first guess, and found no other low minimum by pushing the atoms around this vacancy. From the undistorted crystal, DFT reached the same energy.", "The remaining notes are on the crystal's structure and ground state.", "The ground state's bands, in r²SCAN+rVV10, touch or overlap only slightly, and that functional can close a real gap."]}, "run_times": {"this_property": ["The learned potential PET-OMat, relaxations of a supercell with a vacancy (47 atoms, 1 defect position): 22 s on 16 vCPUs (AMD EPYC).", "r²SCAN+rVV10 relaxation in a fixed cell, 3 runs (16 k-points): from 50 s (48 atoms, 5 steps) to 82 s (47 atoms, 9 steps) on 16 vCPUs (AMD EPYC), summing to 3.4 min.", "r²SCAN+rVV10 single point, 2 runs (8 atoms): 17 s (96 k-points) and 61 s (882 k-points) on 4 vCPUs (AMD EPYC).", "r²SCAN+rVV10 single point, 2 runs (47 atoms): 28 s (16 k-points) and 3.0 min (147 k-points) on 16 vCPUs (AMD EPYC).", "Together these used 2.0 vCPU-hours.", "Its runs, timed or not, include those on the perfect crystal, but not any shared ones behind its element's energy."]}}